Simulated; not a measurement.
{"formula": "TaRh3", "space_group": "Pm-3m", "property": "lattice thermal conductivity", "of": {"temperature_K": 600}, "method": {"name": "the phonons' Boltzmann equation with three-phonon, four-phonon and isotope scattering but none by electrons, and wave-like tunnelling between branches, on forces from r²SCAN", "program": "The DFT code, phono3py 4.13 and FourPhonon 1.3, with our own scripts for the force constants", "known_error": "In our test on six metals, against the lattice's part in published calculations that have the electrons' scattering, three came within 15% and three were about 2 to 4 times too high, and four carbides and nitrides that we checked for their high values were 4 to 9 times too high."}, "notes": ["The conductivity is a mean over directions, for the perfect lattice as it is at 0 K, whether or not that survives to this temperature.", "The force constants were fitted to the forces in 72 randomly displaced supercells, without the long-range forces of Born charges, which need a gap.", "In r²SCAN the crystal has no gap, or one of under 0.1 eV. Heat that electrons carry, which is most of a good metal's, is left out, and so is their scattering of phonons. In our test, InAs, InSb and black phosphorus, whose calculated gaps are under 0.1 eV, came within 13% of their measured conductivities. Cu, TiC and θ-TaN came within 15% of the lattice's part in published calculations that have that scattering, but W was 4 times as high. Al was about 2 to 3.5 times as high as published even without it.", "The strongest bonds set the cubic forces' share, which says little of a loosely held atom.", "The carriers' medians are weighted by the heat that each mode carries, and that of the free path needn't be the product of the other two. These medians follow whichever modes still carry the heat, so more scattering can raise them.", "Branches are counted from the lowest at each wavevector.", "The phonons' mesh has 3,375 wavevectors, and a listed mode's share of the heat is that of all its equivalent wavevectors together. The modes nearest Γ also stand for the longer waves that the mesh misses, so their shares, and those of the lowest frequencies, depend on the mesh. The four-phonon rates are sampled at random, so the lifetime and share of a mode that is scattered mostly that way can be far off.", "Tunnelling between branches is in the conductivity, and is left out of the shares of the heat and of the medians. Tunnelling isn't calculated again for any figure in grains, with one isotope or without four-phonon scattering.", "The grains' walls are taken to scatter every phonon.", "The heat capacity and the diffusivity too are the vibrations' alone.", "The supercells' electrons are smeared by 0.2 eV, which weakens any anomaly that comes from the Fermi surface.", "Wavevectors q are in the reciprocal axes of the conventional cell.", "The values leave out spin–orbit coupling."], "caution": "Some of these results are doubtful; see the notes after them.", "structure": {"cell": {"a": 3.864}, "sites": [["Ta", "1a", 0, 0, 0], ["Rh", "3c", 0, 0.5, 0.5]], "relaxed_in": "r²SCAN", "starting_structure": "a measured one from the Crystallography Open Database"}, "values": {"conductivity_W_per_m_K": 9.9, "isotopically_pure_conductivity_W_per_m_K": 9.9, "conductivity_in_100_nm_grains_W_per_m_K": 8.2, "lattice_thermal_diffusivity_mm2_per_s": 3.5, "isochoric_heat_capacity_MJ_per_m3_K": 2.83, "heat_carriers": {"median_free_path_nm": 13, "median_speed_km_per_s": 1.8, "median_lifetime_ps": 6.7, "percent_of_heat_capacity_that_carries_half_the_heat": 8.7}, "frequency_below_which_heat_is_carried_cm-1": {"50%": 117, "90%": 183}, "percent_of_heat_by_frequency_cm-1": {"0 to 40": 7, "40 to 60": 6, "60 to 80": 8, "80 to 100": 14, "100 to 120": 17, "120 to 140": 13, "140 to 160": 13, "160 to 180": 11, "180 to 200": 6, "over 200": 5}, "percent_of_heat_by_branch": {"1": 17, "2": 17, "3": 26, "4": 3, "5": 8, "6": 7, "7 to 12": 21}, "modes_that_carry_the_most_heat": [{"branch": 3, "at": "q = (1/15, 0, 0)", "equivalent_wavevectors": 6, "frequency_cm-1": 32, "speed_km_per_s": 5.5, "lifetime_ps": 36, "percent_of_heat": 2.7}, {"branch": 3, "at": "q = (1/5, 2/15, 1/15)", "equivalent_wavevectors": 48, "frequency_cm-1": 117, "speed_km_per_s": 4.2, "lifetime_ps": 9.5, "percent_of_heat": 2.0}, {"branch": 3, "at": "q = (2/15, 1/15, 0)", "equivalent_wavevectors": 24, "frequency_cm-1": 73, "speed_km_per_s": 5.3, "lifetime_ps": 7.7, "percent_of_heat": 1.5}, {"branch": 1, "at": "q = (1/15, 1/15, 0)", "equivalent_wavevectors": 12, "frequency_cm-1": 24, "speed_km_per_s": 2.9, "lifetime_ps": 42, "percent_of_heat": 1.4}, {"branch": 3, "at": "q = (1/15, 1/15, 0)", "equivalent_wavevectors": 12, "frequency_cm-1": 48, "speed_km_per_s": 5.8, "lifetime_ps": 10, "percent_of_heat": 1.4}, {"branch": 3, "at": "q = (2/15, 1/15, 1/15)", "equivalent_wavevectors": 24, "frequency_cm-1": 82, "speed_km_per_s": 5.4, "lifetime_ps": 7.5, "percent_of_heat": 1.4}, {"branch": 3, "at": "q = (2/15, 2/15, 1/15)", "equivalent_wavevectors": 24, "frequency_cm-1": 99, "speed_km_per_s": 5.0, "lifetime_ps": 8.4, "percent_of_heat": 1.3}, {"branch": 3, "at": "q = (1/5, 1/15, 0)", "equivalent_wavevectors": 24, "frequency_cm-1": 99, "speed_km_per_s": 4.7, "lifetime_ps": 8.1, "percent_of_heat": 1.1}], "heat_capacity_weighted_anharmonic_linewidth_percent_of_frequency": 0.83, "cubic_forces_at_classical_thermal_displacements_percent_of_harmonic": 18, "four_phonon_percent_of_heat_carrying_phonons_scattering": 26, "tunnelling_percent_of_conductivity": 2}, "ground_state": {"method": "r²SCAN", "program": "dft", "energy_above_hull_meV_per_atom": 0, "magnetic_order": "none"}, "notes_on_the_results": {"notes": ["Its phonons live so long that scattering by electrons, which is left out, may well dominate. So the conductivity may be several times too high, and fall too fast with temperature.", "The conductivity would be 54% higher without four-phonon scattering, and 5% lower in the relaxation-time approximation. The rise without four-phonon scattering is more than those collisions' share suggests, partly since it rests on modes with little other scattering, which are sampled coarsely.", "Our own correction for the longest sound waves, which phono3py's mesh samples poorly, gives 4% of the conductivity.", "A separate calculation of its harmonic spectrum, by frozen waves, found no imaginary mode at its own wavevectors."]}, "run_times": {"this_property": ["Drawing of randomly displaced supercells: 1 s on 4 vCPUs (AMD EPYC).", "r²SCAN single point, 68 runs: from 14 s (20 atoms, 60 k-points) to 83 s (32 atoms, 80 k-points) on 16 vCPUs, summing to 36 min.", "r²SCAN single point, 8 runs (16 atoms): from 30 s (4×4×4 k-mesh) to 49 s (84 k-points) on 4 vCPUs (AMD EPYC), summing to 5.3 min.", "phono3py and FourPhonon, phonon Boltzmann transport with three-phonon scattering and randomly sampled four-phonon processes, after a fit of force constants to given forces (4 atoms, 3,375 three-phonon q-points): 78 s on 16 vCPUs (Intel Xeon).", "Together these used 10 vCPU-hours."]}}